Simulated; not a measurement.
{"formula": "Er2Mo3O10(SeO3)2·H2O", "space_group": "P2_1/m", "property": "relaxed structure and formation energy", "method": {"name": "r²SCAN", "program": "our DFT code", "known_error": "On compounds of trivalent lanthanides with 4f in the core in our tests, it missed measured volumes by 1.5% and five formation enthalpies by 0.1 eV per atom on average. Its competing phases and elements may have used any of our builds. Put on one zero, their energies agreed within 0.13 meV per atom in nine of ten, but about one magnetic run in fifty ended in another state."}, "notes": ["The hull is built from a list of measured and predicted phases of these elements, in the same method. Most of those were relaxed by a learned potential and then loosely by DFT, which in a few left the potential's cell as it was.", "A label such as Er1 counts that element's sites, in the structure's order.", "Our list of phases has no other structure of this formula, so none was compared.", "Er is calculated as trivalent, with its 4f electrons held in the core, so their moment and levels are left out. Its PAW file is pslibrary's, regenerated with an added f projector that was set by agreement with VASP.", "Holding 4f in the core leaves false steps in formation energy from one lanthanide to the next. In our tests against measurement, and relative to La₂O₃, the sesquioxides in plain r²SCAN are bound too weakly by 0.4 eV for each Pr, 0.25 for Nd and 0.1 for Sm, and too strongly by up to 0.1 for Tb to Er and 0.2 for Tm. Gd's and Lu's, with 4f in the valence, are 0.15 and 0.2 too weak on that scale. The steps are smaller in alloys. The energy above the hull mostly cancels these steps. A frozen 4f shell overstates the lanthanides' contraction. In our r²SCAN tests against measured cells, insulators' volumes were typically 2% too large with Pr or Nd and 1 to 2% too small with Dy to Tm, against 0.5% too large with Y, La or Lu.", "The gap in r²SCAN is typically 20 to 30% too narrow, by our tests."], "structure": {"cell": {"a": 6.721, "b": 7.171, "c": 14.084, "beta": 99.53}, "sites": [["Er", "2e", 0.116, 0.25, 0.039], ["Er", "2e", 0.7551, 0.25, 0.6232], ["Mo", "2e", 0.6321, 0.25, 0.1668], ["Mo", "4f", 0.2905, 0.0042, 0.6365], ["H", "4f", 0.2509, 0.1431, 0.8559], ["Se", "2e", 0.2412, 0.25, 0.3082], ["Se", "2e", 0.7087, 0.25, 0.8837], ["O", "2e", 0.1995, 0.25, 0.8877], ["O", "2e", 0.2993, 0.25, 0.1963], ["O", "2e", 0.4097, 0.25, 0.6295], ["O", "2e", 0.4761, 0.25, 0.0552], ["O", "2e", 0.7302, 0.25, 0.3238], ["O", "2e", 0.788, 0.25, 0.7767], ["O", "2e", 0.8744, 0.25, 0.1373], ["O", "4f", 0.0471, 0.0741, 0.6433], ["O", "4f", 0.1494, 0.573, 0.0549], ["O", "4f", 0.2675, 0.5675, 0.5177], ["O", "4f", 0.3794, 0.0604, 0.356], ["O", "4f", 0.3769, 0.5048, 0.7859]], "relaxed_in": "r²SCAN", "before_relaxation": {"source": "a measured one from the Crystallography Open Database", "space_group": "P2_1/m", "cell": {"a": 6.747, "b": 7.171, "c": 14.082, "beta": 100.25}, "sites": [["Er", "2e", 0.1141, 0.25, 0.0412], ["Er", "2e", 0.7487, 0.25, 0.6216], ["Mo", "2e", 0.6283, 0.25, 0.1658], ["Mo", "4f", 0.288, 0.0039, 0.6389], ["H", "4f", 0.248, 0.1543, 0.8768], ["Se", "2e", 0.2429, 0.25, 0.3101], ["Se", "2e", 0.7035, 0.25, 0.8832], ["O", "2e", 0.182, 0.25, 0.8854], ["O", "2e", 0.299, 0.25, 0.1976], ["O", "2e", 0.412, 0.25, 0.6322], ["O", "2e", 0.473, 0.25, 0.0547], ["O", "2e", 0.73, 0.25, 0.3202], ["O", "2e", 0.799, 0.25, 0.779], ["O", "2e", 0.866, 0.25, 0.1401], ["O", "4f", 0.0471, 0.075, 0.6482], ["O", "4f", 0.1576, 0.5774, 0.0541], ["O", "4f", 0.2576, 0.5681, 0.5173], ["O", "4f", 0.3824, 0.0621, 0.3573], ["O", "4f", 0.3903, 0.5044, 0.7854]]}}, "values": {"formation_energy_eV_per_atom": -2.101, "energy_above_hull_meV_per_atom": 0, "band_gap_eV": 1.57, "gap_is_direct": false, "least_direct_gap_eV": 1.73, "density_g_per_cm3": 5.23, "volume_Å3_per_atom": 12.87, "magnetic_order_without_4f_moments": "none", "dimensions_of_bonding": 3, "is_polar": false, "nearest_neighbours_Å": {"H–O": 0.98, "Se–O": 1.68, "Mo–O": 1.73, "Er–O": 2.14}, "neighbours": {"Er1 and Er2": "8 O at 2.14 to 2.44 Å", "Mo1": "6 O (4 at 1.74 to 1.88 and 2 at 2.20 to 2.34 Å)", "Mo2": "6 O at 1.73 to 2.25 Å [MoO₆ octahedron, uneven bonds, angles 72 to 102°]", "H": "1 O at 0.98 Å, facing 1 O at 1.76 Å (O–H···O 165°)", "Se1 and Se2": "3 O at 1.68 to 1.73 Å [SeO₃ trigonal pyramid]", "O1": "2 H at 0.98 Å (103° apart) and 1 Er at 2.29 Å", "O2 and O11": "1 Se at 1.68 to 1.72 Å, 1 Mo at 2.25 to 2.34 Å and 1 Er at 2.35 to 2.44 Å", "O3": "2 Mo at 1.95 Å (130° apart) and 1 Er at 2.34 Å", "O4, O7, O8 and O10": "1 Mo at 1.73 to 1.75 Å and 1 Er at 2.30 to 2.39 Å", "O5": "3 Mo (2 at 1.92 and 1 at 2.20 Å, the nearest two 144° apart)", "O6": "1 Se at 1.68 Å and 1 Er at 2.14 Å", "O9": "1 Se at 1.73 Å and 2 Er at 2.33 and 2.40 Å", "O12": "1 H at 1.76 Å (bonded to another atom) and 2 Mo at 1.88 and 2.09 Å (Mo–O–Mo 111°)"}, "shortest_distances_of_other_pairs_Å": {"Mo–Mo": 3.28, "Er–Mo": 3.62, "Er–Er": 3.99}, "lowest_mixture_of_other_formulas": [{"formula": "Er2(SeO3)3", "space_group": "P-1", "share_of_atoms": 0.359, "formation_energy_eV_per_atom": -2.063, "structure_is_from": "the Materials Project"}, {"formula": "Er2Mo4O15", "space_group": "P2_1/c", "share_of_atoms": 0.269, "formation_energy_eV_per_atom": -2.623, "structure_is_from": "the Materials Project"}, {"formula": "MoO3·2H2O", "space_group": "P2_1/c", "share_of_atoms": 0.192, "formation_energy_eV_per_atom": -1.457, "structure_is_from": "the Materials Project"}, {"formula": "MoO3", "space_group": "P2_1/c", "share_of_atoms": 0.179, "formation_energy_eV_per_atom": -2.069, "structure_is_from": "the Materials Project"}], "energy_above_that_mixture_meV_per_atom": -2}, "measured": ["Measured at an unlisted temperature: a = 6.747 Å, b = 7.171 Å, c = 14.082 Å and β = 100.25° (Zhang and Mao, Inorganic Chemistry, 2011; COD 4325194). The relaxed volume is 0.1% smaller. In the measured cell, the relaxed fractional coordinates put every atom but H within 0.12 Å of its measured place, and every H within 0.31 Å. A measured place of H is often rough, above all where it was found with X-rays, which hardly see H and put it too near the atom that it is bonded to.", "Measured: volume 12.89 Å³/atom (293 K, diffraction)."], "notes_on_the_results": {"notes": ["DFT reaches this structure both by itself and after a learned potential has taken the relaxation's first steps. No distortion of lower symmetry was looked for, except any that an order of spins or orbitals brings, so the crystal may be unstable against one.", "Through its 8 O, Er1 shares edges with 2 Er, 1 Mo and 1 Se, and corners with 1 Mo and 3 Se. Through its 8 O, Er2 shares edges with 2 Mo, and corners with 4 Mo and 3 Se. Through its 6 O, Mo1 shares edges with 1 Er and 2 Mo, and corners with 1 Er and 1 Se. Through its 6 O, Mo2 shares edges with 1 Er and 1 Mo, and corners with 2 Er, 2 Mo (Mo–O–Mo 130 to 144°) and 1 Se. Through its 3 O, Se1 shares corners with 3 Er and 3 Mo. Through its 3 O, Se2 shares an edge with 1 Er, and corners with 3 Er.", "The formation energy is relative to hcp Er (taken without spin, though weak 5d moments would lower that metal by about 20 meV per atom in r²SCAN with 4f frozen), bcc Mo, H₂ molecules, trigonal Se and O₂ molecules.", "The MoO₃ in the mixture lies 28 meV per atom below a measured form, which is in space group Pnma (COD 9014987).", "The relaxed crystal is itself among the listed phases, one from the Materials Project, and the Materials Project or the COD lists a sample in its space group.", "No moments survive from a start with parallel spins.", "The band gap is indirect, from the zone-boundary point k = (0.5, 0, 0) to the zone-boundary point k = (0.5, 0.5, 0). The least direct gap lies at a point near k = (0.5, 0.43, −0.05). Here k is in the reciprocal axes of the conventional cell."]}, "run_times": {"relaxation_and_ground_state": ["The learned potential PET-OMat, first guess at the structure, which DFT may not use (52 atoms): 14 s on 4 vCPUs (AMD EPYC).", "Our DFT code, r²SCAN single point, 3 runs (52 atoms): from 20 s (18 k-points, spin-polarised) to 26 s (60 k-points) on 16 vCPUs (AMD EPYC), summing to 69 s.", "Our DFT code, r²SCAN relaxation, 2 runs (52 atoms): 23 s (12 k-points, 10 steps) and 29 s (18 k-points, 8 steps) on 16 vCPUs (AMD EPYC).", "Our DFT code, r²SCAN single point with band energies, 3 runs (52 atoms, 18 k-points): from 25 s (bands at 34 k-points) to 28 s (bands at 44 k-points) on 16 vCPUs (AMD EPYC), summing to 79 s.", "Together these used 54 vCPU-minutes."]}}